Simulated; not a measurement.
{"formula": "CaEuFeNbO6", "space_group": "F-43m", "property": "optical response and colour of a metal", "method": {"name": "r²SCAN+U (U = 2.5 eV on Fe)", "program": "dft", "known_error": "In our tests on 21 metals, its reflectance near 633 nm missed the measured one by 4 percentage points in the median, but by 19 to 28 in copper, TiN and AuAl₂, and in an earlier test by 38 in VN."}, "notes": ["The spectrum is that of independent particles, without local fields or spin–orbit coupling. The free electrons' damping isn't calculated, but taken as 0.1 eV. The transitions between bands are smeared by 0.1 eV, and their lifetimes, which would smooth peaks and dips, are left out.", "A reflectance is a flat surface's at normal incidence, and the colour is that of its mirror reflection in daylight. They and ε are means over polarisations. The film is free-standing and has that mean ε, and the sunlight is AM1.5G. The sphere is far smaller than the wavelength, and a value for a range is a mean over photon energy.", "These are the figures of the magnetic order that is given, and can change much with that order. The plasma energy and colour can be far off if the moments are false. r²SCAN+U misplaces the f levels of Eu, so the transitions from or to them are unreliable.", "The remaining notes are on the crystal's structure and ground state.", "r²SCAN can make the volume of a compound of divalent Eu 5% too small.", "r²SCAN+U can choose the wrong magnetic order, or give one to a crystal that really has none."], "caution": "Some of these results are doubtful; see the notes after them.", "structure": {"cell": {"a": 7.903}, "sites": [["Ca", "4a", 0, 0, 0], ["Eu", "4b", 0.5, 0.5, 0.5], ["Fe", "4c", 0.25, 0.25, 0.25], ["Nb", "4d", 0.75, 0.75, 0.75], ["O", "24g", 0.5012, 0.25, 0.25]], "relaxed_in": "r²SCAN+U (U = 2.5 eV on Fe)", "starting_structure": "a calculated one from the Alexandria database"}, "values": {"unscreened_plasma_energy_of_free_electrons_eV": null, "lowest_plasmon_eV": null, "interband_onset_eV": null, "reflectance_percent": {"450 nm": 15, "550 nm": 14, "633 nm": 16, "650 nm": 16}, "permittivity_at_633_nm": {"ε1": 5.3, "ε2": 0.83}, "interband_ε2": {"0.5 eV": 11, "0.75 eV": 6.0, "1 eV": 2.6, "1.25 eV": 0.9, "1.5 eV": 0.09, "2 eV": 0.95, "3 eV": 0.15, "5 eV": 5.0}, "colour_CIELAB": {"L*": 45, "a*": 4, "b*": -1, "C*": 5}, "sunlight_absorbed_by_an_opaque_piece_percent": 85, "daylight_through_a_10_nm_film_percent": 87, "absorption_of_a_small_sphere_in_water_um2_per_um3": {"400 to 700 nm": 1.8, "700 to 1350 nm": 3.2}, "mean_interband_ε2_from_800_to_2500_nm": 3.7}, "ground_state": {"method": "r²SCAN+U", "program": "dft", "energy_above_hull_meV_per_atom": 89, "magnetic_order": "ferrimagnetic"}, "notes_on_the_results": {"notes": ["In this method it is a semimetal, whose few free carriers depend on how the Fermi level is smeared. Their plasma energy comes out about 0.4 eV, which is too rough to count as a value, and the plasmon gets none either.", "Up to 8 eV, the mean ε₂ of the transitions between bands has local peaks of 1.2 at 2.2 eV, 7.7 at 5.6 eV and 5.0 at 7.3 eV. It is already over 1 at 0.3 eV, the lowest energy that is looked at, so no onset is given. But it falls under 1 higher up. Counting only energies below 5 eV, it stays there longest from 2.34 eV, and that stretch ends at 3.58 eV.", "Between 0.5 and 5 eV, a small sphere of it in water absorbs with its most prominent peak at 0.87 eV, where its cross-section for each volume is 10 μm² per μm³ and ε is 0.94 + 4.0i. By 5 eV that cross-section has risen further, to 21. The sphere's plasmon needs ε₁ near −3.5 and a small ε₂.", "The remaining notes are on the crystal's structure and ground state.", "r²SCAN puts europium's filled 4f states too high, which often closes a gap, and then makes its magnetic order unreliable. In that functional the crystal's electrons nearly fill whole bands, so the real one may well be a semiconductor."]}, "run_times": {"this_property": ["r²SCAN+U single point with independent-particle optics (10 atoms, 9×9×9 k-mesh, 117 bands, k·p interpolation between the k-points, spin-polarised): 2.1 min on 4 vCPUs (Intel Xeon)."]}}